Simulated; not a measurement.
{"formula": "Sc5RuAl4", "space_group": "P4/mmm", "property": "surface energy and work function", "of": {"face": "(1 0 0)", "terminations": ["Al (out of RuAl4), with 5 Sc at 1.66 Å beneath it as cut", "RuAl3 (out of RuAl4), with 5 Sc at 1.66 Å beneath it as cut"]}, "method": {"name": "r²SCAN on a slab", "program": "dft", "known_error": "In our r²SCAN tests, work functions were 0.2 eV too low on average and up to 0.7 (37 faces of 16 crystals), and five elements' mean surface energies within 21% of measurement; compounds' are untested."}, "notes": ["The surface stress is rough: in our test on one face of a metal, it went from 0.8 to 1.9 N/m with the mesh and the thickness.", "The cut shares one plane's atoms unevenly between the two sides, and a face that ends in a whole plane can have very different values.", "The cut breaks 28.6 Sc–Al (2.91 to 2.92 Å), 8.9 Sc–Sc (3.32 Å) and 7.1 Sc–Ru (2.78 Å) bonds per nm², for the two new faces together.", "The slab's two sides differ, so its energy and stress are their means, and any pair of numbers is in the order of the terminations.", "The slab is bare and stoichiometric. A learned potential (PET-OMat) chose its cut and starting positions, from which r²SCAN relaxed it, with its middle held. A reconstruction may have been missed, and no other thickness was tried."], "structure": {"cell": {"a": 3.321, "c": 16.874}, "sites": [["Sc", "1a", 0, 0, 0], ["Sc", "2g", 0, 0, 0.2061], ["Sc", "2g", 0, 0, 0.4117], ["Ru", "1d", 0.5, 0.5, 0.5], ["Al", "2h", 0.5, 0.5, 0.103], ["Al", "2h", 0.5, 0.5, 0.3094]], "relaxed_in": "r²SCAN", "starting_structure": "a calculated one from the Alexandria database", "slab": {"atoms": 40, "thickness_A": 13.3, "surface_cell": {"a": 3.32, "b": 16.87, "gamma": 90.0}}}, "values": {"mean_surface_energy_J_per_m2": 1.82, "work_function_eV": [3.67, 4.11], "mean_tensile_surface_stress_averaged_over_directions_N_per_m": 1.0, "outer_atoms_move_out_from_slab_middle_A": [{"Al": -0.26}, {"Ru": -0.29, "Al": {"least": -0.15, "greatest": -0.03}}]}, "ground_state": {"method": "r²SCAN", "program": "dft", "energy_above_hull_meV_per_atom": 6, "magnetic_order": "none"}, "notes_on_the_results": {"notes": ["Another cut of this face gives 1.82 J/m², as the mean of its two sides."]}, "run_times": {"this_property": ["The learned potential PET-OMat, first guess at the structure, which DFT may not use (10 atoms): 12 s on 4 vCPUs (AMD EPYC).", "The learned potential PET-OMat, screening and relaxations of candidate slabs, 3 runs (at most 112 atoms): from 30 s (1 face) to 4.5 min (15 faces) on 16 vCPUs (AMD EPYC), summing to 5.9 min.", "r²SCAN relaxation in a fixed cell, 4 runs (cell with vacuum): from 6 s (10 atoms, 121 k-points, 4 steps) to 3.0 min (40 atoms, 33 k-points, 6 steps) on 16 vCPUs (Intel Xeon), summing to 5.8 min.", "r²SCAN single point (10 atoms, 289 k-points, cell with vacuum): 43 s on 4 vCPUs (Intel Xeon).", "r²SCAN single point, 6 runs: from 11 s (10 atoms, 1,156 k-points) to 86 s (40 atoms, 68 k-points, cell with vacuum) on 16 vCPUs, summing to 4.4 min.", "Together these used 4.4 vCPU-hours.", "These runs were for 4 cuts of its faces together."]}}